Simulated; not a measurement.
{"formula": "Fe6Co", "space_group": "R-3", "property": "Bader charges", "method": {"name": "r²SCAN, with Bader's analysis of the density", "program": "our DFT code", "known_error": "In our tests on over 100 crystals, our DFT code's and VASP's mean charges of an element differed by 0.01 e in the median, and by about 0.3 e at most, in perchlorates, where our DFT code's match a calculation with all the electrons."}, "notes": ["A Bader charge is not an oxidation state: in a salt it's usually smaller, and in an alloy it also counts how the atoms share the space.", "Our own script averages the atoms' charges, and gives any maximum of the density on a bond between two like atoms of a non-metal or metalloid to those atoms.", "Electrons between the atoms, as in an electride, count as an atom's unless the density has a maximum there.", "The remaining notes are on the crystal's structure and ground state.", "r²SCAN puts the magnetic metals Cr, Fe and Co too low in energy beside many of their compounds, so one that has been made can seem unstable, most of all where that element is among its competing phases.", "r²SCAN can give a metal moments that are too large, or that the real one lacks, and can choose the wrong order."], "caution": "The crystal's structure or ground state is in some doubt; see the notes after the results.", "values": {"mean_charges_e": {"Fe": 0.03, "Co": -0.2}, "mean_basin_volumes_Å3": {"Fe": 11.5, "Co": 11.9}}, "structure": {"cell": {"a": 10.631, "c": 2.483}, "sites": [["Fe", "18f", 0.0476, 0.2372, 0.6741], ["Co", "3a", 0, 0, 0]], "relaxed_in": "r²SCAN", "starting_structure": "a calculated one from the Alexandria database"}, "ground_state": {"method": "r²SCAN", "program": "our DFT code", "energy_above_hull_meV_per_atom": 19, "magnetic_order": "ferromagnetic"}, "notes_on_the_results": {"notes": ["The remaining notes are on the crystal's structure and ground state.", "Another structure of this formula, one from Alexandria in space group R-3m, lies 11 meV per atom below the crystal."]}, "run_times": {"this_property": ["Our DFT code, r²SCAN single point with Bader charges (7 atoms, 1,280 k-points, spin-polarised): 34 s on 16 vCPUs (AMD EPYC)."]}}